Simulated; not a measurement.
{"formula": "Tl2BaP4O12", "space_group": "I-4", "property": "spin–orbit splittings at the band edges", "method": {"name": "r²SCAN with spin–orbit coupling", "program": "dft", "known_error": "In our tests on 11 semiconductors with no atom heavier than tellurium, r²SCAN's split-off energies were typically 5% under the measured ones (in Carrier and Wei, arXiv:cond-mat/0403409), while its gaps are usually too narrow, and its spin splittings have had only one test against measurement (Sakano et al., arXiv:1205.3005)."}, "notes": ["The bands, and so the gap, were made self-consistent with spin–orbit coupling, with no atom moved.", "Coordinates of k are in the reciprocal axes of the conventional cell.", "The remaining notes are on the crystal's structure and ground state.", "The gap in r²SCAN is typically 20 to 30% too narrow, by our tests.", "With spin–orbit coupling a gap in r²SCAN is usually too narrow, so it needn't be nearer the real one than the gap without."], "values": {"r²SCAN_gap_without_the_coupling_eV": 4.84, "r²SCAN_gap_with_the_coupling_eV": 4.47, "valence_top_at": "Γ", "conduction_bottom_at": "near k = (0.71, 0, 0)", "valence_spin_splitting_meV": 0, "valence_spin_splitting_coefficient_α_eV_Å": "under 0.05", "conduction_spin_splitting_meV": 160}, "structure": {"cell": {"a": 7.668, "c": 10.645}, "sites": [["Tl", "4e", 0, 0, 0.1673], ["Ba", "2c", 0, 0.5, 0.25], ["P", "8g", 0.1527, 0.2158, 0.5323], ["O", "8g", 0.0534, 0.8077, 0.5599], ["O", "8g", 0.1233, 0.6866, 0.0414], ["O", "8g", 0.1907, 0.7619, 0.3431]], "relaxed_in": "r²SCAN", "starting_structure": "a guess, made by putting other elements into another crystal's structure, and relaxing or resizing it with learned potentials"}, "ground_state": {"method": "r²SCAN", "program": "dft", "energy_above_hull_meV_per_atom": 0, "magnetic_order": "none"}, "notes_on_the_results": {"notes": ["Without the coupling, the conduction edge at the zone-boundary point k = (0, 0, 1) has three levels within 956 meV. With it, the second pair of levels there lies 635 meV higher than the first, and the third 1.51 eV higher. The closest fit to one threefold level has a split-off energy of 991 meV, with the reverse of the coupling's sign in p orbitals. That doesn't count as a value, since levels so far apart may be unrelated, and fit by chance.", "Without the coupling, the valence edge isn't a threefold level that lies clear of the other bands, so it gets no split-off energy.", "Spins at the valence edge: the band's two branches lie within 1 meV of each other. Near Γ they have no splitting that is linear in k, or one with a coefficient under 0.05 eV Å. The fit gives about 0.016, which is too small to be resolved here.", "Spins at the conduction edge: the band's two branches lie 161 meV apart. The edge is a valley away from the k-points at which time reversal makes them meet, so it has no linear coefficient. Of such points the band comes nearest to the edge at the zone-boundary point k = (0, 0, 1), 56 meV higher, near which its branches part by 2αk, with α of 0.40 eV Å across [0 0 1] and next to nothing along it."]}, "run_times": {"this_property": ["r²SCAN+SOC single point with band energies (19 atoms, 3×3×3 k-mesh, with a search for the band edges over many further k-points): 66 s on 16 vCPUs (Intel Xeon)."]}}